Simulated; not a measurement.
{"formula": "Rb2USnSe4", "space_group": "P2/m", "property": "magnetic ordering temperature, exchange couplings and magnons", "method": {"name": "r²SCAN+rVV10 fit to collinear orders' energies, with a classical Monte Carlo", "program": "The DFT code and UppASD 6.0.2", "known_error": "Our tests had too few crystals with such spins to give its error."}, "notes": ["The couplings are from the energies of collinear orders, with the relaxed crystal held. 16 runs were made, in cells of up to 32 atoms. The k-meshes have 20 to 48 points.", "The Curie–Weiss temperature is much rougher than an ordering temperature, and can have the wrong sign where couplings compete.", "With the same couplings, quantum spins S would have mean-field and Curie–Weiss temperatures (S + 1)/S times as large as these classical ones.", "The remaining notes are on the crystal's structure and ground state.", "A partly filled 5f shell has several states in r²SCAN, and a calculation can end in one that is up to 0.1 eV per atom above the lowest, with another gap and another ranking of the magnetic orders.", "The ground state's moments on uranium are the spins alone, without the orbital moments that spin–orbit coupling brings. The real moments on uranium, and their order, may be quite different, or they may vanish.", "r²SCAN puts the filled 5f levels of uranium too high and the empty ones too low, so the real gap may be much wider than r²SCAN's.", "With spin–orbit coupling a gap in r²SCAN+rVV10 is usually too narrow, so it needn't be nearer the real one than the gap without.", "r²SCAN+rVV10 can choose the wrong magnetic order, or give one to a crystal that really has none."], "caution": "Some of these results are doubtful; see the notes after them.", "values": {"neel_temperature_K": null}, "structure": {"cell": {"a": 7.55, "b": 4.314, "c": 8.129, "beta": 107.24}, "sites": [["Rb", "1a", 0, 0, 0], ["Rb", "1e", 0.5, 0.5, 0], ["U", "1f", 0, 0.5, 0.5], ["Sn", "1g", 0.5, 0, 0.5], ["Se", "2m", 0.2213, 0, 0.6972], ["Se", "2n", 0.2473, 0.5, 0.3022]], "relaxed_in": "r²SCAN+rVV10", "starting_structure": "a calculated one from the Alexandria database"}, "ground_state": {"method": "r²SCAN+rVV10", "program": "dft", "energy_above_hull_meV_per_atom": 0, "magnetic_order": "antiferromagnetic"}, "notes_on_the_results": {"notes": ["Because of the f moments of U, none of the figures below is given as a value.", "They are fitted to E = −Σ J e·e over pairs of unit vectors, so a positive J favours parallel spins. There are 5 couplings, out to 8.7 Å, which take in those of longer bonds. Of the couplings, 1 is too small to tell from none, and taken as none. The fit misses the energies by 0.03 meV per spin, where those energies span 9.8 meV per spin. The spins are U 2.0 μB, by the orders' net moments. Spin–orbit coupling is left out, and the functional describes the f moments of U badly, so what follows may be far from the truth.", "The chief couplings in meV, each with the first atom's number of such neighbours and how their spins lie: U–U +4.37 (2 at 4.31 Å, parallel), −0.51 (2 at 7.55 Å, opposed), +0.10 (2 at 8.63 Å, parallel), −0.21 (4 at 8.70 Å, opposed).", "All of one atom's couplings add up to: U +10.8 meV. In such a sum each counts as positive where it favours this order. In the model, parallel spins lie 1.8 meV per spin above this order, with the structure held.", "In the model this order is stable against every small turn, so no spiral, canting or other order lies lower.", "In a classical Monte Carlo (UppASD) it orders at 14 K, against 42 K in mean field. In one direction its order has next to no stiffness, since its layers or chains are hardly coupled or since couplings cancel, and a lone layer or chain of such spins never quite orders. So the Monte Carlo's figure is only an estimate: the temperature at which the order spreads across the finite sample that was simulated, or across one of its layers. Whether and where the real crystal orders would depend on its anisotropy and on quantum fluctuations, which are left out. The Curie–Weiss temperature is +27 K for these classical spins.", "Magnons, by UppASD's linear spin-wave theory without anisotropy: their band is 19 meV wide, and long waves travel at 2.9 km/s in the fastest direction. The long waves' speed in the slowest direction couldn't be settled."]}, "run_times": {"this_property": ["r²SCAN+rVV10 single point, 16 runs (spin-polarised): from 13 s (16 atoms, 40 k-points) to 88 s (32 atoms, 24 k-points) on 16 vCPUs, summing to 8.5 min.", "UppASD, classical Heisenberg Monte Carlo temperature scan with the model's ground state and spin waves (2 spins and 10 couplings per cell, supercells of some thousands of spins): 26 s on 16 vCPUs (AMD EPYC).", "Together these used 2.4 vCPU-hours."]}}